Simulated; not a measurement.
{"formula": "ZnNiP2O7", "space_group": "P-1", "property": "band gap", "method": {"name": "HSE06, without phonons or spin–orbit coupling", "program": "dft", "known_error": "In our tests on 44 magnetic insulators of 3d metals, HSE06 missed the measured gap, mostly an edge of absorption, by 0.7 eV on average, and was usually too wide."}, "notes": ["Whether the gap is direct is judged in the zone of the magnetic cell, which is twice as large as the crystal's primitive cell and folds its bands.", "Excitations within a partly filled d shell can absorb light far below this gap.", "The remaining notes are on the crystal's structure and ground state.", "r²SCAN+U can choose the wrong magnetic order, or give one to a crystal that really has none."], "caution": "The crystal's structure or ground state is in some doubt; see the notes after the results.", "structure": {"cell": {"a": 5.489, "b": 6.316, "c": 7.317, "alpha": 82.45, "beta": 87.28, "gamma": 71.86}, "sites": [["Zn", "2i", 0.1785, 0.3452, 0.3424], ["Ni", "2i", 0.2354, 0.8379, 0.8037], ["P", "2i", 0.2699, 0.8046, 0.3901], ["P", "2i", 0.3083, 0.3134, 0.9058], ["O", "2i", 0.1098, 0.0463, 0.3272], ["O", "2i", 0.1099, 0.6457, 0.4289], ["O", "2i", 0.1395, 0.5494, 0.8334], ["O", "2i", 0.1902, 0.1324, 0.889], ["O", "2i", 0.4058, 0.3082, 0.0993], ["O", "2i", 0.4383, 0.7225, 0.2179], ["O", "2i", 0.438, 0.7923, 0.5545]], "relaxed_in": "r²SCAN+U (U = 2.4 eV on Ni)", "starting_structure": "a calculated one from the Materials Project"}, "values": {"band_gap_eV": 5.08, "gap_type": "indirect, but nearly direct", "least_direct_gap_eV": 5.11, "sizes_of_the_largest_moments_within_atomic_spheres_μB": {"Ni": 1.72}}, "ground_state": {"method": "r²SCAN+U", "program": "dft", "energy_above_hull_meV_per_atom": 16, "band_gap_eV": 3.79, "magnetic_order": "antiferromagnetic"}, "notes_on_the_results": {"notes": ["The remaining notes are on the crystal's structure and ground state.", "The crystal lies 16 meV per atom above another structure of this formula, one from the Materials Project in space group P2_1/c."]}, "run_times": {"this_property": ["HSE06 single point with band energies (44 atoms, 12 k-points, bands at 5 k-points, spin-polarised): 87 s on 16 vCPUs (AMD EPYC)."]}}